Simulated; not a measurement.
{"formula": "C10H14N2O6", "space_group": "C2", "property": "orbital make-up of the electronic states", "method": {"name": "r²SCAN+rVV10, with Löwdin's projections of the states", "program": "our DFT code", "known_error": "In our tests on 61 crystals, our DFT code and VASP agreed within 0.05 eV on a centre and 1 point on a share nine times in ten, but another choice of orbitals often changes a share by 10 to 60% of itself, and typically moves a centre by 0.1 eV, or by 0.3 for an early metal's d and 0.7 for a metal's p."}, "notes": ["Our DFT code projects the states on free atoms' orbitals, made orthogonal by Löwdin's method, and our own script averages over energy, so counts and shares are approximate.", "A shell's centre is the mean energy of the middle 80% of its filled states, over all its element's atoms, and its marks are the means around their 10% and 90% points. Its count includes its share of the bonds, so a formally empty shell has one too.", "Energies are from the valence-band top, and states are counted down to −12 eV. A shell may have gaps between its marks, so its centre is a mean and needn't be a level. Weight in a distant band can pull a mark far out, and the centre too.", "The shares of the highest filled and the lowest empty state are means over any states that are degenerate with them. Those within 0.3 eV can differ, since a flatter band nearby can outweigh that state.", "The rest of the states lies in shells that aren't named, such as most elements' outer s, or in no orbital, as between the atoms.", "The remaining notes are on the crystal's structure and ground state.", "In a crystal of molecules, the gap in r²SCAN+rVV10 was typically 35 to 45% narrower than by G₀W₀ in our tests."], "caution": "Some of these results are doubtful; see the notes after them.", "values": {"filled_shells": {"C 2p": {"electrons_per_atom": 2.5, "centre_eV": -5.58, "lower_mark_eV": -9.4, "upper_mark_eV": -1.8}, "H 1s": {"electrons_per_atom": 0.6, "centre_eV": -5.66, "lower_mark_eV": -9.7, "upper_mark_eV": -1.9}, "O 2p": {"electrons_per_atom": 4.7, "centre_eV": -3.61, "lower_mark_eV": -8.0, "upper_mark_eV": -0.8}, "N 2p": {"electrons_per_atom": 3.2, "centre_eV": -5.6, "lower_mark_eV": -10.9, "upper_mark_eV": -0.9}}, "shares_within_0.3_eV_of_the_valence_band_top_percent": {"C 2p": 42, "O 2p": 34, "N 2p": 19, "H 1s": 3, "the rest": 2}, "shares_within_0.3_eV_of_the_conduction_band_bottom_percent": {"C 2p": 68, "N 2p": 16, "O 2p": 10, "H 1s": 2, "the rest": 4}, "shares_of_the_highest_filled_state_percent": {"C 2p": 45, "O 2p": 29, "N 2p": 22, "H 1s": 2, "the rest": 1}, "shares_of_the_lowest_empty_state_percent": {"C 2p": 69, "N 2p": 16, "O 2p": 10, "H 1s": 2, "the rest": 5}}, "structure": {"cell": {"a": 19.642, "b": 6.779, "c": 8.702, "beta": 113.65}, "sites": [["C", "4c", 0.0051, 0, 0.2461], ["C", "4c", 0.0297, 0.6013, 0.1992], ["C", "4c", 0.0278, 0.6582, 0.7637], ["C", "4c", 0.0794, 0.7439, 0.1817], ["C", "4c", 0.1001, 0.9057, 0.6876], ["C", "4c", 0.109, 0.097, 0.1838], ["C", "4c", 0.1765, 0.7095, 0.5983], ["C", "4c", 0.1775, 0.899, 0.829], ["C", "4c", 0.1878, 0.4918, 0.6376], ["C", "4c", 0.226, 0.8515, 0.7327], ["H", "4c", 0.0389, 0.4469, 0.1856], ["H", "4c", 0.0664, 0.5538, 0.7489], ["H", "4c", 0.076, 0.2001, 0.086], ["H", "4c", 0.0868, 0.0542, 0.6347], ["H", "4c", 0.15, 0.0278, 0.1472], ["H", "4c", 0.1411, 0.4111, 0.5445], ["H", "4c", 0.1357, 0.1758, 0.3024], ["H", "4c", 0.1791, 0.7773, 0.9132], ["H", "4c", 0.1915, 0.3113, 0.8218], ["H", "4c", 0.1844, 0.7355, 0.4827], ["H", "4c", 0.2176, 0.5876, 0.2699], ["H", "4c", 0.2389, 0.4447, 0.6261], ["H", "4c", 0.2376, 0.0471, 0.0257], ["H", "4c", 0.2211, 0.2858, 0.1853], ["O", "4c", 0.0043, 0.1738, 0.7307], ["O", "4c", 0.1009, 0.767, 0.5681], ["O", "4c", 0.1343, 0.7068, 0.1501], ["O", "4c", 0.1914, 0.4542, 0.8023], ["O", "4c", 0.1954, 0.0778, 0.9187], ["O", "4c", 0.2375, 0.0218, 0.6523], ["N", "4c", 0.0403, 0.8511, 0.7402], ["N", "4c", 0.0621, 0.9401, 0.2013]], "relaxed_in": "r²SCAN+rVV10", "starting_structure": "a measured one from the Crystallography Open Database"}, "ground_state": {"method": "r²SCAN+rVV10", "program": "our DFT code", "energy_above_hull_meV_per_atom": 217, "magnetic_order": "none"}, "notes_on_the_results": {"notes": ["What a shell has below the lowest energy that is counted, as in the 2s bands of N, O and F, is left out, so its count can be short. That limit may run through a band here, so the marks and centres of N 2p may depend on it.", "The remaining notes are on the crystal's structure and ground state.", "Its volume ends 6% smaller than in the measured structure from which it began. The calculation leaves out thermal and zero-point expansion."]}, "run_times": {"this_property": ["Our DFT code, r²SCAN+rVV10 single point with density of states (64 atoms, 4×4×4 k-mesh, 567-point k-mesh for the density of states): 3.1 min on 16 vCPUs (AMD EPYC)."]}}